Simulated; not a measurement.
{"formula": "InOF", "space_group": "Fddd", "property": "Seebeck coefficient against doping and temperature", "of": {"carriers": "electrons"}, "method": {"name": "Boltzmann equation at a constant relaxation time, on HSE06's bands with spin–orbit coupling, as our own script fitted them to its levels and r²SCAN's", "program": "The DFT code and BoltzTraP2 26.3.1"}, "notes": ["BoltzTraP2 interpolated the bands from 202 k-points that symmetry leaves distinct, and misses further points near the edges by about 1 meV.", "Each mass is that of one parabolic band with as many electrons and the same conductivity or Seebeck coefficient.", "The values without an axis are for grains of all orientations side by side.", "While one sign of carrier conducts, the coefficient depends on how the relaxation time changes with energy, and not on its length. The second set of values has scattering in proportion to the density of states, which in doped crystals missed measurements by more, nearly always falling short, and sometimes had the wrong sign.", "The highest power factor is sought among the dopings of 10¹⁷ to 10²¹ per cm³ that give the coefficient the carriers' own sign, and leave the Fermi level within 0.5 eV of the gap.", "Doping only moves the Fermi level in the static crystal's bands, which is crude at 10²¹ per cm³. Phonon drag and polarons are left out, and whether the crystal can be so doped or so heated isn't calculated.", "The remaining notes are on the crystal's structure and ground state.", "The gap of an oxide of Zn, Cd, In or tetravalent Sn in r²SCAN is often half the real one."], "caution": "Some of these results are doubtful; see the notes after them.", "structure": {"origin_choice": 2, "cell": {"a": 7.06, "b": 8.392, "c": 10.224}, "sites": [["In", "16f", 0.125, 0.4246, 0.125], ["O", "16g", 0.125, 0.125, 0.4884], ["F", "16c", 0, 0, 0]], "relaxed_in": "r²SCAN", "starting_structure": "a measured one from the Crystallography Open Database"}, "values": {"net_doping_per_cm3": [1e+18, 1e+19, 1e+20, 1e+21], "seebeck_coefficient_microvolt_per_K": {"300 K": [-329, -148, -40, null], "600 K": [-419, -227, -77, null], "900 K": [-472, -278, -110, null]}, "seebeck_coefficient_with_scattering_by_density_of_states_microvolt_per_K": {"300 K": [-281, -111, -23, null], "600 K": [-370, -182, -48, null], "900 K": [-422, -230, -72, null]}, "seebeck_coefficient_by_axis_microvolt_per_K": {"a": {"300 K": [-329, -148, -40, null], "600 K": [-419, -227, -77, null], "900 K": [-472, -278, -110, null]}, "b": {"300 K": [-329, -148, -40, null], "600 K": [-418, -227, -77, null], "900 K": [-472, -277, -110, null]}, "c": {"300 K": [-329, -148, -40, null], "600 K": [-419, -228, -78, null], "900 K": [-473, -278, -111, null]}}, "conductivity_over_relaxation_time_1e18_per_ohm_m_s": {"300 K": [0.1, 0.98, 9.1, null], "600 K": [0.097, 0.96, 9.0, null], "900 K": [0.094, 0.94, 8.9, null]}, "conductivity_over_relaxation_time_by_axis_1e18_per_ohm_m_s": {"a": {"300 K": [0.1, 0.99, 9.2, null], "600 K": [0.098, 0.97, 9.1, null], "900 K": [0.095, 0.94, 8.9, null]}, "b": {"300 K": [0.1, 1.0, 9.2, null], "600 K": [0.099, 0.98, 9.1, null], "900 K": [0.096, 0.95, 9.0, null]}, "c": {"300 K": [0.097, 0.96, 8.9, null], "600 K": [0.095, 0.94, 8.9, null], "900 K": [0.092, 0.92, 8.7, null]}}, "fermi_level_above_the_conduction_band_bottom_eV": {"300 K": [-0.03, 0.05, 0.27, null], "600 K": [-0.12, 0.01, 0.26, null], "900 K": [-0.23, -0.04, 0.24, null]}, "conductivity_mass_in_electron_masses": {"300 K": [0.28, 0.29, 0.31, null], "600 K": [0.29, 0.29, 0.31, null], "900 K": [0.3, 0.3, 0.32, null]}, "seebeck_mass_in_electron_masses": {"300 K": [0.28, 0.28, 0.29, null], "600 K": [0.28, 0.28, 0.29, null], "900 K": [0.28, 0.28, 0.29, null]}, "highest_power_factor_over_relaxation_time_1e10_W_per_m_K2_s": {"300 K": 2.2, "600 K": 6.1, "900 K": 11}, "doping_at_that_power_factor_per_cm3": {"300 K": 1e+19, "600 K": 4e+19, "900 K": 7e+19}, "seebeck_coefficient_at_that_power_factor_microvolt_per_K": {"300 K": -130, "600 K": -132, "900 K": -134}, "gap_of_these_bands_eV": 3.12}, "ground_state": {"method": "r²SCAN", "program": "dft", "energy_above_hull_meV_per_atom": 0, "magnetic_order": "none"}, "notes_on_the_results": {"notes": ["The bands are r²SCAN's, corrected by a fit to HSE06's own levels at 41 k-points. Near the edges the fit misses a point that is left out of it by about 1 meV, on average.", "The bands have a gap of 3.12 eV, against a gap of 2.14 eV in r²SCAN with spin–orbit coupling.", "Within 0.3 eV of their bottom, the conduction bands have minima at Γ (one valley).", "A null Seebeck coefficient at one doping is where the Fermi level would lie over 0.5 eV beyond the gap, which wasn't calculated."], "on_the_method": {"known_error": "In our only tests with gaps over 1 eV in r²SCAN, on three oxides and TiCoSb, whose gaps reach 2.2 eV, it fell short of all 14 measured coefficients, typically by a third."}}, "run_times": {"this_property": ["r²SCAN+SOC single point with band energies, 5 runs (12 atoms, 75 k-points): from 8 s (bands at 15 k-points) to 19 s (bands at 126 k-points) on 16 vCPUs (AMD EPYC), summing to 61 s.", "Gaussian-process model of a hybrid's correction to the bands, 3 runs: 1 to 2 s each on 4 vCPUs (AMD EPYC), summing to 4 s.", "HSE06+SOC single point with band energies, 2 runs (12 atoms, 3×3×3 k-mesh, light settings): 66 s (bands at 15 k-points) and 81 s (bands at 18 k-points) on 16 vCPUs (AMD EPYC).", "BoltzTraP2, band interpolation and Boltzmann transport (12 atoms, 7 bands, 202 irreducible k-points): 5 s on 4 vCPUs (AMD EPYC).", "BoltzTraP2, band interpolation and search for valleys (12 atoms, 7 bands, 202 irreducible k-points): 3 s on 4 vCPUs (AMD EPYC).", "Together these used 56 vCPU-minutes."]}}